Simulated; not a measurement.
{"formula": "Na2Ir(OH)6", "space_group": "P-1", "property": "surface energy and band edges", "of": {"face": "(1 1 1)", "termination": "3 H, with 3 O at 0.92 Å beneath it as cut"}, "method": {"name": "r²SCAN+rVV10 on a slab, with HSE06 for the band edges that are marked so", "program": "dft", "known_error": "Magnets with a gap are untested, and on ten faces of other crystals ionisation energies were on average 0.8 eV too low in r²SCAN and 0.4 eV off in HSE06, and up to 1.7 and 1.1 too low."}, "notes": ["The slab was started in the crystal's magnetic order, and no other was tried at the face.", "The band edges are the crystal's own, and leave out the face's states in the gap.", "Layers, chains or molecules can stay where the learned potential left them, with forces under the limit, so the outer atoms' moves are unsure.", "The moments are sizes, for each element's outermost atoms, however deep those lie. Each is within a sphere whose radius is about 0.4 of its atom's shortest bond, so a change in that bond at the face changes the value by that alone.", "The cut breaks only hydrogen bonds, 13.9 H···O (2.27 to 2.29 Å) per nm², for the two new faces together.", "The slab's atoms weren't shaken in DFT, so any distortion that orders the orbitals at the face may have been missed. In our tests with a U on six faces whose ions have a choice of orbitals, shaking lowered two surface energies, by 12 and 23%.", "The slab is bare and stoichiometric. A learned potential (PET-OMat) chose its cut and starting positions, from which r²SCAN+rVV10 relaxed it, with its middle held. A reconstruction may have been missed.", "The values leave out spin–orbit coupling.", "The remaining notes are on the crystal's structure and ground state.", "Without a U, the gap in r²SCAN+rVV10 of a compound with moments on an open d shell can be several times too narrow.", "The magnetic orders were compared without spin–orbit coupling, which is strong on Ir, and can change which is lowest.", "r²SCAN+rVV10 can choose the wrong magnetic order, or give one to a crystal that really has none."], "caution": "Some of these results are doubtful; see the notes after them.", "values": {"surface_energy_J_per_m2": null, "ionisation_energy_eV": 3.28, "electron_affinity_eV": 2.7, "ionisation_energy_hse06_eV": 4.2, "electron_affinity_hse06_eV": 2.21, "gap_at_face_eV": 0.32, "empty_surface_states_below_conduction_bottom_eV": 0.26, "tensile_surface_stress_averaged_over_directions_N_per_m": 0.2, "outer_atoms_move_out_from_slab_middle_A": {"H": {"least": -0.24, "greatest": -0.02}}, "moment_within_spheres_of_topmost_atoms_μB": {"Ir": 0.49}, "their_moment_within_spheres_in_the_crystal_μB": {"Ir": 0.5}}, "structure": {"cell": {"a": 5.643, "b": 5.706, "c": 5.725, "alpha": 60.53, "beta": 61.25, "gamma": 60.99}, "sites": [["Na", "2i", 0.3362, 0.3307, 0.3349], ["Ir", "1a", 0, 0, 0], ["O", "2i", 0.0915, 0.3632, 0.7871], ["O", "2i", 0.2076, 0.9185, 0.6259], ["O", "2i", 0.3733, 0.7912, 0.0753], ["H", "2i", 0.1078, 0.8244, 0.6208], ["H", "2i", 0.1738, 0.3811, 0.8895], ["H", "2i", 0.3749, 0.8598, 0.1991]], "relaxed_in": "r²SCAN+rVV10", "starting_structure": "a calculated one from the Open Quantum Materials Database", "slab": {"atoms": 150, "thickness_A": 23.1, "surface_cell": {"a": 5.79, "b": 9.96, "gamma": 90.0}}}, "ground_state": {"method": "r²SCAN+rVV10", "program": "dft", "energy_above_hull_meV_per_atom": 21, "magnetic_order": "antiferromagnetic"}, "notes_on_the_results": {"notes": ["Relaxed in a learned potential, the crystal would itself distort in this face's cell. That may have lowered the surface energy by up to 0.04 J/m², so it isn't given as a value. The slab's free planes may have distorted too, so its other values are less sure.", "Hydrogen atoms well under the face turn as it relaxes, so a thicker slab may have a lower surface energy, and a thinner slab gives 0.29 J/m².", "The remaining notes are on the crystal's structure and ground state.", "The crystal's relaxation began in space group R-3 with 15 atoms in the primitive cell, and didn't keep that symmetry."]}, "run_times": {"this_property": ["The learned potential PET-OMat, first guess at the structure, which DFT may not use (30 atoms): 11 s on 4 vCPUs (Intel Xeon).", "The learned potential PET-OMat, screening and relaxations of candidate slabs, 4 runs: from 4.1 min (at most 96 atoms, 1 face) to 19 min (at most 200 atoms, 6 faces) on 16 vCPUs, summing to 45 min.", "r²SCAN+rVV10 relaxation in a fixed cell, 6 runs (12 k-points, spin-polarised, cell with vacuum): from 75 s (90 atoms, 9 steps) to 5.4 min (150 atoms, 15 steps) on 16 vCPUs (AMD EPYC), summing to 19 min.", "r²SCAN+rVV10 single point, 12 runs (spin-polarised): from 11 s (30 atoms, 120 k-points) to 2.5 min (150 atoms, 15 k-points, cell with vacuum) on 16 vCPUs, summing to 12 min.", "r²SCAN+rVV10 single point with band energies, 5 runs (spin-polarised): from 6 s (30 atoms, 36 k-points, bands at 1 k-point) to 4.8 min (150 atoms, 15 k-points, bands at 22 k-points, cell with vacuum) on 16 vCPUs, summing to 9.3 min.", "HSE06 single point with band energies (30 atoms, 36 k-points, bands at 2 k-points, spin-polarised): 64 s on 16 vCPUs (AMD EPYC).", "HSE06 single point, 3 runs (90 atoms, 6 k-points, spin-polarised, cell with vacuum): 5.1 to 8.7 min each on 16 vCPUs (Intel Xeon), summing to 22 min.", "Together these used 29 vCPU-hours.", "These runs were for 3 cuts of its faces together."]}}